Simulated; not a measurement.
{"material": "amorphous Nb₀.₉Zr₀.₁O₂.₄₅ on GaN", "family": "amorphous insulators on GaN and silicon carbide", "design": {"channel": "GaN", "host": "Nb", "guest": "Zr", "share": 0.1, "nitrogen": 0}, "what": "one periodic stack of amorphous Nb₀.₉Zr₀.₁O₂.₄₅ and GaN(0001), with two interfaces", "formula": "Ga120Nb28Zr3H18N120O85", "method": "Quenched from the melt with the learned potential PET-MAD, and partly relaxed in r²SCAN with the channel's inner planes held. The barriers use this stack's line-up, HSE06 edges for the channel, and dielectric-dependent PBE0 edges for the vibrating glass. The channel is two mirrored halves, whose backs are capped with hydrogen and face each other across a gap.", "check_against_measurements": {"summary": "Barriers for holes were compared with 18 photoemission values from three groups, mostly of simple oxides on GaN. A change of insulator within one group's values was 0.63 eV off, against 1.03 eV for predicting no change, but among the metal oxides alone it was hardly better than predicting no change. Barriers for electrons failed the same check (1.6 eV off, no better than no change), and oxynitrides, the interface's own dipole and the other properties are unchecked.", "properties": {"barrier for holes": {"bar": "missed, with an error in a change of 0.63 eV, where 0.5 was allowed and predicting no change gives 1.03", "least_change_taken_as_resolved": "0.65 eV"}}, "failed": {"barrier for electrons": "an error in a change of 1.63 eV, against a bar of 0.50 and 1.60 for predicting no change"}}, "known_limit": "Against 12 measured cases on GaN and SiC, ten of this method's conduction edges were within about 0.8 eV, as often high as low. MgO's was about 3 eV too low, and that of an oxide of Al and Ti 1.5 eV too high. So a change in the barrier for electrons between insulators was no better than predicting none.", "caveats": ["By our own rule, a cell is partly crystallised if its cations' strongest Bragg peak is over half a perfect crystal's. Glassy ones have 0.15 to 0.4 of it, and some lie between.", "The hybrid's gaps of these glasses can miss those of real films by about 2 eV either way. Silica's is 9.9 eV against a measured 8.9 (Afanas'ev and Stesmans, 2000), and MgO's barriers on GaN are 2.3 eV for holes and 0.1 for electrons, against a measured 1.2 and 2.8 (Supardan and colleagues, 2019)."], "quench_ps": 13.8, "partly_crystallised": false, "strongest_bragg_peak_of_the_cations": 0.355, "barriers_ev": {"electrons": 0.93, "holes": 1.295}, "r2scan_gap_at_one_k_point_ev": 2.295, "largest_force_left_ev_angstrom": 0.138, "structure_from_learned_potential": {"lattice_angstrom": [[9.567, 5.524, 0.0], [-9.567, 5.524, 0.0], [0.0, 0.0, 53.354]], "sites_fractional": [["Ga", 0.9999, 0.5045, 0.5246], ["Ga", 0.1694, 0.8409, 0.5265], ["Ga", 0.0012, 0.0024, 0.5261], ["Ga", 0.1664, 0.3373, 0.5251], ["Ga", 0.3366, 0.6691, 0.526], ["Ga", 0.3334, 0.1688, 0.5231], ["Ga", 0.4972, 0.4977, 0.5253], ["Ga", 0.6685, 0.8317, 0.5256], ["Ga", 0.506, 0.0016, 0.5265], ["Ga", 0.6571, 0.3267, 0.5295], ["Ga", 0.8388, 0.6708, 0.5244], ["Ga", 0.8366, 0.173, 0.5253], ["N", 0.1704, 0.6731, 0.5151], ["N", 0.3386, 0.0015, 0.5139], ["N", 0.1624, 0.1696, 0.5129], ["N", 0.3328, 0.5024, 0.5134], ["N", 0.5031, 0.8327, 0.5135], ["N", 0.5016, 0.3345, 0.5137], ["N", 0.6673, 0.6647, 0.5142], ["N", 0.8333, 0.0022, 0.5149], ["N", 0.6697, 0.1693, 0.5142], ["N", 0.8295, 0.4978, 0.5141], ["N", 0.0044, 0.839, 0.513], ["N", 0.0019, 0.3386, 0.5131], ["Ga", 0.1676, 0.6679, 0.4776], ["Ga", 0.3343, 0.9995, 0.4773], ["Ga", 0.1654, 0.167, 0.4768], ["Ga", 0.3331, 0.5003, 0.477], ["Ga", 0.5004, 0.8333, 0.4772], ["Ga", 0.5017, 0.3339, 0.4772], ["Ga", 0.6666, 0.6662, 0.4772], ["Ga", 0.8334, 0.0004, 0.4776], ["Ga", 0.6669, 0.1676, 0.4776], ["Ga", 0.8318, 0.4986, 0.4776], ["Ga", 0.0011, 0.8344, 0.4769], ["Ga", 0.0004, 0.334, 0.4769], ["N", 0.0, 0.5, 0.4652], ["N", 0.1667, 0.8333, 0.4652], ["N", 0.0, 0.0, 0.4652], ["N", 0.1667, 0.3333, 0.4652], ["N", 0.3333, 0.6667, 0.4652], ["N", 0.3333, 0.1667, 0.4652], ["N", 0.5, 0.5, 0.4652], ["N", 0.6667, 0.8333, 0.4652], ["N", 0.5, 0.0, 0.4652], ["N", 0.6667, 0.3333, 0.4652], ["N", 0.8333, 0.6667, 0.4652], ["N", 0.8333, 0.1667, 0.4652], ["Ga", 0.0, 0.5, 0.4285], ["Ga", 0.1667, 0.8333, 0.4285], ["Ga", 0.0, 0.0, 0.4285], ["Ga", 0.1667, 0.3333, 0.4285], ["Ga", 0.3333, 0.6667, 0.4285], ["Ga", 0.3333, 0.1667, 0.4285], ["Ga", 0.5, 0.5, 0.4285], ["Ga", 0.6667, 0.8333, 0.4285], ["Ga", 0.5, 0.0, 0.4285], ["Ga", 0.6667, 0.3333, 0.4285], ["Ga", 0.8333, 0.6667, 0.4285], ["Ga", 0.8333, 0.1667, 0.4285], ["N", 0.1667, 0.6667, 0.4165], ["N", 0.3333, 1.0, 0.4165], ["N", 0.1667, 0.1667, 0.4165], ["N", 0.3333, 0.5, 0.4165], ["N", 0.5, 0.8333, 0.4165], ["N", 0.5, 0.3333, 0.4165], ["N", 0.6667, 0.6667, 0.4165], ["N", 0.8333, 1.0, 0.4165], ["N", 0.6667, 0.1667, 0.4165], ["N", 0.8333, 0.5, 0.4165], ["N", 0.0, 0.8333, 0.4165], ["N", 1.0, 0.3333, 0.4165], ["Ga", 0.1667, 0.6667, 0.3798], ["Ga", 0.3333, 1.0, 0.3798], ["Ga", 0.1667, 0.1667, 0.3798], ["Ga", 0.3333, 0.5, 0.3798], ["Ga", 0.5, 0.8333, 0.3798], ["Ga", 0.5, 0.3333, 0.3798], ["Ga", 0.6667, 0.6667, 0.3798], ["Ga", 0.8333, 1.0, 0.3798], ["Ga", 0.6667, 0.1667, 0.3798], ["Ga", 0.8333, 0.5, 0.3798], ["Ga", 0.0, 0.8333, 0.3798], ["Ga", 1.0, 0.3333, 0.3798], ["N", 0.0, 0.5, 0.3678], ["N", 0.1667, 0.8333, 0.3678], ["N", 0.0, 0.0, 0.3678], ["N", 0.1667, 0.3333, 0.3678], ["N", 0.3333, 0.6667, 0.3678], ["N", 0.3333, 0.1667, 0.3678], ["N", 0.5, 0.5, 0.3678], ["N", 0.6667, 0.8333, 0.3678], ["N", 0.5, 0.0, 0.3678], ["N", 0.6667, 0.3333, 0.3678], ["N", 0.8333, 0.6667, 0.3678], ["N", 0.8333, 0.1667, 0.3678], ["Ga", 0.0, 0.5, 0.3312], ["Ga", 0.1667, 0.8333, 0.3312], ["Ga", 0.0, 0.0, 0.3312], ["Ga", 0.1667, 0.3333, 0.3312], ["Ga", 0.3333, 0.6667, 0.3312], ["Ga", 0.3333, 0.1667, 0.3312], ["Ga", 0.5, 0.5, 0.3312], ["Ga", 0.6667, 0.8333, 0.3312], ["Ga", 0.5, 0.0, 0.3312], ["Ga", 0.6667, 0.3333, 0.3312], ["Ga", 0.8333, 0.6667, 0.3312], ["Ga", 0.8333, 0.1667, 0.3312], ["N", 0.1667, 0.6667, 0.3192], ["N", 0.3333, 1.0, 0.3192], ["N", 0.1667, 0.1667, 0.3192], ["N", 0.3333, 0.5, 0.3192], ["N", 0.5, 0.8333, 0.3192], ["N", 0.5, 0.3333, 0.3192], ["N", 0.6667, 0.6667, 0.3192], ["N", 0.8333, 1.0, 0.3192], ["N", 0.6667, 0.1667, 0.3192], ["N", 0.8333, 0.5, 0.3192], ["N", 0.0, 0.8333, 0.3192], ["N", 1.0, 0.3333, 0.3192], ["H", 0.3333, 1.0, 0.3], ["H", 0.1667, 0.1667, 0.3], ["H", 0.3333, 0.5, 0.3], ["H", 0.5, 0.8333, 0.3], ["H", 0.6667, 0.6667, 0.3], ["H", 0.6667, 0.1667, 0.3], ["H", 0.8333, 0.5, 0.3], ["H", 0.0, 0.8333, 0.3], ["H", 1.0, 0.3333, 0.3], ["Ga", 0.0107, 0.5117, 0.9982], ["Ga", 0.1708, 0.8379, 0.0025], ["Ga", 0.0077, 0.0061, 0.0007], ["Ga", 0.1713, 0.3392, 0.0002], ["Ga", 0.3417, 0.6764, 0.0021], ["Ga", 0.3375, 0.1713, 0.0003], ["Ga", 0.5048, 0.5068, 0.9983], ["Ga", 0.6769, 0.8414, 0.0002], ["Ga", 0.5064, 0.0063, 0.0005], ["Ga", 0.6726, 0.3425, 0.9999], ["Ga", 0.8382, 0.6737, 0.9997], ["Ga", 0.8384, 0.1724, 0.9997], ["N", 0.1726, 0.672, 0.0131], ["N", 0.3399, 0.006, 0.0126], ["N", 0.1721, 0.1737, 0.0123], ["N", 0.3393, 0.5062, 0.0117], ["N", 0.5099, 0.8412, 0.0126], ["N", 0.5028, 0.3398, 0.0113], ["N", 0.6689, 0.67, 0.0117], ["N", 0.8426, 0.0081, 0.0127], ["N", 0.672, 0.1761, 0.0119], ["N", 0.843, 0.5082, 0.0112], ["N", 0.0031, 0.8372, 0.0129], ["N", 0.0053, 0.3421, 0.0108], ["Ga", 0.1666, 0.6664, 0.0491], ["Ga", 0.3348, 0.0011, 0.0489], ["Ga", 0.1672, 0.1673, 0.0487], ["Ga", 0.3347, 0.5005, 0.0485], ["Ga", 0.5019, 0.8347, 0.0489], ["Ga", 0.5004, 0.3345, 0.0482], ["Ga", 0.6665, 0.6668, 0.0483], ["Ga", 0.8346, 0.0011, 0.0488], ["Ga", 0.6676, 0.1682, 0.0484], ["Ga", 0.8353, 0.5014, 0.0481], ["Ga", 0.9996, 0.8334, 0.049], ["Ga", 0.0005, 0.3348, 0.048], ["N", 0.0, 0.5, 0.0607], ["N", 0.1667, 0.8333, 0.0607], ["N", 0.0, 0.0, 0.0607], ["N", 0.1667, 0.3333, 0.0607], ["N", 0.3333, 0.6667, 0.0607], ["N", 0.3333, 0.1667, 0.0607], ["N", 0.5, 0.5, 0.0607], ["N", 0.6667, 0.8333, 0.0607], ["N", 0.5, 0.0, 0.0607], ["N", 0.6667, 0.3333, 0.0607], ["N", 0.8333, 0.6667, 0.0607], ["N", 0.8333, 0.1667, 0.0607], ["Ga", 0.0, 0.5, 0.0974], ["Ga", 0.1667, 0.8333, 0.0974], ["Ga", 0.0, 0.0, 0.0974], ["Ga", 0.1667, 0.3333, 0.0974], ["Ga", 0.3333, 0.6667, 0.0974], ["Ga", 0.3333, 0.1667, 0.0974], ["Ga", 0.5, 0.5, 0.0974], ["Ga", 0.6667, 0.8333, 0.0974], ["Ga", 0.5, 0.0, 0.0974], ["Ga", 0.6667, 0.3333, 0.0974], ["Ga", 0.8333, 0.6667, 0.0974], ["Ga", 0.8333, 0.1667, 0.0974], ["N", 0.1667, 0.6667, 0.1094], ["N", 0.3333, 1.0, 0.1094], ["N", 0.1667, 0.1667, 0.1094], ["N", 0.3333, 0.5, 0.1094], ["N", 0.5, 0.8333, 0.1094], ["N", 0.5, 0.3333, 0.1094], ["N", 0.6667, 0.6667, 0.1094], ["N", 0.8333, 1.0, 0.1094], ["N", 0.6667, 0.1667, 0.1094], ["N", 0.8333, 0.5, 0.1094], ["N", 0.0, 0.8333, 0.1094], ["N", 1.0, 0.3333, 0.1094], ["Ga", 0.1667, 0.6667, 0.146], ["Ga", 0.3333, 1.0, 0.146], ["Ga", 0.1667, 0.1667, 0.146], ["Ga", 0.3333, 0.5, 0.146], ["Ga", 0.5, 0.8333, 0.146], ["Ga", 0.5, 0.3333, 0.146], ["Ga", 0.6667, 0.6667, 0.146], ["Ga", 0.8333, 1.0, 0.146], ["Ga", 0.6667, 0.1667, 0.146], ["Ga", 0.8333, 0.5, 0.146], ["Ga", 0.0, 0.8333, 0.146], ["Ga", 1.0, 0.3333, 0.146], ["N", 0.0, 0.5, 0.158], ["N", 0.1667, 0.8333, 0.158], ["N", 0.0, 0.0, 0.158], ["N", 0.1667, 0.3333, 0.158], ["N", 0.3333, 0.6667, 0.158], ["N", 0.3333, 0.1667, 0.158], ["N", 0.5, 0.5, 0.158], ["N", 0.6667, 0.8333, 0.158], ["N", 0.5, 0.0, 0.158], ["N", 0.6667, 0.3333, 0.158], ["N", 0.8333, 0.6667, 0.158], ["N", 0.8333, 0.1667, 0.158], ["Ga", 0.0, 0.5, 0.1947], ["Ga", 0.1667, 0.8333, 0.1947], ["Ga", 0.0, 0.0, 0.1947], ["Ga", 0.1667, 0.3333, 0.1947], ["Ga", 0.3333, 0.6667, 0.1947], ["Ga", 0.3333, 0.1667, 0.1947], ["Ga", 0.5, 0.5, 0.1947], ["Ga", 0.6667, 0.8333, 0.1947], ["Ga", 0.5, 0.0, 0.1947], ["Ga", 0.6667, 0.3333, 0.1947], ["Ga", 0.8333, 0.6667, 0.1947], ["Ga", 0.8333, 0.1667, 0.1947], ["N", 0.1667, 0.6667, 0.2067], ["N", 0.3333, 1.0, 0.2067], ["N", 0.1667, 0.1667, 0.2067], ["N", 0.3333, 0.5, 0.2067], ["N", 0.5, 0.8333, 0.2067], ["N", 0.5, 0.3333, 0.2067], ["N", 0.6667, 0.6667, 0.2067], ["N", 0.8333, 1.0, 0.2067], ["N", 0.6667, 0.1667, 0.2067], ["N", 0.8333, 0.5, 0.2067], ["N", 0.0, 0.8333, 0.2067], ["N", 1.0, 0.3333, 0.2067], ["H", 0.3333, 1.0, 0.2258], ["H", 0.1667, 0.1667, 0.2258], ["H", 0.3333, 0.5, 0.2258], ["H", 0.5, 0.8333, 0.2258], ["H", 0.6667, 0.6667, 0.2258], ["H", 0.6667, 0.1667, 0.2258], ["H", 0.8333, 0.5, 0.2258], ["H", 0.0, 0.8333, 0.2258], ["H", 1.0, 0.3333, 0.2258], ["O", 0.9128, 0.2777, 0.7985], ["Nb", 0.1997, 0.9923, 0.9461], ["O", 0.5311, 0.0044, 0.9665], ["O", 0.4629, 0.6097, 0.601], ["Nb", 0.6947, 0.5174, 0.942], ["O", 0.7049, 0.144, 0.9196], ["O", 0.3164, 0.1441, 0.966], ["Nb", 0.6748, 0.0162, 0.9468], ["O", 0.9941, 0.989, 0.5612], ["O", 0.9958, 0.5157, 0.5597], ["O", 0.5854, 0.4041, 0.867], ["O", 0.3637, 0.6682, 0.561], ["Nb", 0.8419, 0.3979, 0.7937], ["O", 0.1792, 0.8396, 0.968], ["O", 0.2933, 0.8868, 0.9297], ["O", 0.1484, 0.3241, 0.8228], ["O", 0.9845, 0.2106, 0.6991], ["Nb", 0.8187, 0.1939, 0.8907], ["O", 0.8076, 0.6709, 0.8354], ["O", 0.7649, 0.9008, 0.6055], ["O", 0.8266, 0.8741, 0.8792], ["O", 0.0315, 0.9896, 0.9665], ["Nb", 0.9877, 0.3516, 0.5814], ["Zr", 0.424, 0.2835, 0.892], ["O", 0.2495, 0.7055, 0.7466], ["O", 0.9529, 0.4331, 0.7116], ["O", 0.648, 0.9918, 0.6574], ["Nb", 0.2728, 0.9221, 0.8934], ["O", 0.8598, 0.2201, 0.5595], ["O", 0.1271, 0.8792, 0.8725], ["O", 0.888, 0.7098, 0.5584], ["Nb", 0.2128, 0.6892, 0.9454], ["O", 0.355, 0.0482, 0.5986], ["O", 0.4247, 0.1055, 0.877], ["O", 0.2824, 0.2673, 0.597], ["O", 0.7497, 0.0802, 0.7475], ["Zr", 0.7374, 0.0518, 0.6229], ["O", 0.6747, 0.9846, 0.8784], ["O", 0.32, 0.3536, 0.9174], ["O", 0.1784, 0.2483, 0.6446], ["O", 0.8912, 0.175, 0.6518], ["Nb", 0.9534, 0.5549, 0.8959], ["O", 0.0263, 0.8812, 0.9262], ["O", 0.2682, 0.4864, 0.774], ["O", 0.1304, 0.69, 0.9053], ["O", 0.9728, 0.1938, 0.8723], ["O", 0.2813, 0.1649, 0.5556], ["Nb", 0.5429, 0.0289, 0.8621], ["Nb", 0.3289, 0.6079, 0.746], ["O", 0.673, 0.174, 0.6061], ["Nb", 0.322, 0.4303, 0.5841], ["O", 0.5245, 0.6605, 0.8835], ["Nb", 0.1093, 0.2039, 0.8503], ["Nb", 0.3272, 0.4619, 0.9428], ["O", 0.2844, 0.089, 0.9139], ["O", 0.9144, 0.4853, 0.8606], ["O", 0.8196, 0.6894, 0.9656], ["O", 0.5299, 0.9078, 0.605], ["Nb", 0.7807, 0.0828, 0.683], ["O", 0.7188, 0.8763, 0.9665], ["Nb", 0.1989, 0.0347, 0.5799], ["Nb", 0.5226, 0.0753, 0.5845], ["O", 0.5222, 0.9435, 0.5596], ["Nb", 0.7108, 0.8972, 0.7378], ["O", 0.8243, 0.1574, 0.966], ["Nb", 0.8407, 0.273, 0.737], ["Nb", 0.7559, 0.499, 0.8505], ["O", 0.1613, 0.4371, 0.606], ["Nb", 0.85, 0.5441, 0.5801], ["O", 0.8369, 0.9926, 0.9251], ["O", 0.8567, 0.6434, 0.8813], ["O", 0.9037, 0.4384, 0.6015], ["O", 0.1934, 0.3528, 0.9655], ["O", 0.0086, 0.3267, 0.7513], ["O", 0.534, 0.0099, 0.8302], ["O", 0.9375, 0.2045, 0.6068], ["O", 0.7223, 0.3932, 0.8198], ["O", 0.9416, 0.377, 0.9024], ["O", 0.447, 0.4616, 0.5585], ["Nb", 0.087, 0.4027, 0.6983], ["O", 0.1065, 0.1745, 0.7776], ["O", 0.5413, 0.1797, 0.5565], ["O", 0.7183, 0.7073, 0.9239], ["O", 0.8312, 0.8647, 0.7508], ["O", 0.0404, 0.0236, 0.8401], ["O", 0.4994, 0.5166, 0.9621], ["O", 0.5621, 0.8546, 0.9243], ["O", 0.6756, 0.3931, 0.9669], ["O", 0.2604, 0.4964, 0.7155], ["O", 0.1831, 0.8878, 0.5608], ["Nb", 0.8665, 0.8662, 0.9429], ["O", 0.8143, 0.6609, 0.602], ["O", 0.7651, 0.3468, 0.7587], ["O", 0.6777, 0.8026, 0.561], ["O", 0.383, 0.8623, 0.8773], ["O", 0.2587, 0.5688, 0.9266], ["O", 0.7499, 0.9258, 0.702], ["O", 0.346, 0.6972, 0.9676], ["O", 0.572, 0.3967, 0.9184], ["O", 0.7026, 0.43, 0.5617], ["O", 0.1524, 0.3663, 0.5604], ["Nb", 0.5205, 0.7714, 0.5817], ["O", 0.71, 0.2241, 0.8687], ["Zr", 0.9343, 0.8296, 0.8585], ["Nb", 0.6519, 0.8076, 0.8982], ["Nb", 0.1018, 0.3187, 0.787], ["O", 0.5275, 0.7397, 0.7444], ["O", 0.9863, 0.5606, 0.793], ["O", 0.2727, 0.2638, 0.8675], ["O", 0.1096, 0.4482, 0.664], ["Nb", 0.8718, 0.8424, 0.5864], ["O", 0.7279, 0.1817, 0.7028], ["Nb", 0.0767, 0.3164, 0.6364], ["O", 0.0596, 0.5627, 0.9639], ["O", 0.0375, 0.9333, 0.604], ["O", 0.8545, 0.5366, 0.9262]]}, "structure_after_r2scan": {"lattice_angstrom": [[9.567, 5.524, 0.0], [-9.567, 5.524, 0.0], [0.0, 0.0, 53.354]], "sites_fractional": [["Ga", 0.9974, 0.5, 0.5249], ["Ga", 0.1656, 0.8339, 0.5248], ["Ga", 0.9981, 0.998, 0.5259], ["Ga", 0.1651, 0.3346, 0.5259], ["Ga", 0.3349, 0.667, 0.5256], ["Ga", 0.3331, 0.1648, 0.5272], ["Ga", 0.4951, 0.4961, 0.5255], ["Ga", 0.6658, 0.829, 0.525], ["Ga", 0.5022, 0.001, 0.527], ["Ga", 0.6565, 0.3257, 0.5282], ["Ga", 0.8356, 0.6665, 0.5239], ["Ga", 0.8349, 0.1696, 0.5253], ["N", 0.1672, 0.6673, 0.5145], ["N", 0.334, 0.9989, 0.5142], ["N", 0.1633, 0.1668, 0.5141], ["N", 0.3306, 0.4996, 0.5134], ["N", 0.5012, 0.8321, 0.5134], ["N", 0.4966, 0.3302, 0.5143], ["N", 0.6651, 0.6617, 0.5137], ["N", 0.8316, 0.9996, 0.5145], ["N", 0.6677, 0.1673, 0.5144], ["N", 0.8285, 0.4953, 0.5138], ["N", 0.0009, 0.8346, 0.5127], ["N", 0.0008, 0.3355, 0.5132], ["Ga", 0.1671, 0.6669, 0.4773], ["Ga", 0.334, 0.0005, 0.4775], ["Ga", 0.1664, 0.167, 0.4775], ["Ga", 0.3327, 0.4998, 0.4771], ["Ga", 0.5001, 0.8334, 0.4772], ["Ga", 0.4998, 0.3325, 0.4776], ["Ga", 0.6661, 0.6656, 0.4771], ["Ga", 0.8334, 0.0002, 0.4774], ["Ga", 0.6666, 0.1671, 0.4777], ["Ga", 0.8321, 0.4985, 0.4774], ["Ga", 0.0005, 0.834, 0.4766], ["Ga", 0.0006, 0.3337, 0.477], ["N", 0.0, 0.5, 0.4652], ["N", 0.1667, 0.8333, 0.4652], ["N", 0.0, 0.0, 0.4652], ["N", 0.1667, 0.3333, 0.4652], ["N", 0.3333, 0.6667, 0.4652], ["N", 0.3333, 0.1667, 0.4652], ["N", 0.5, 0.5, 0.4652], ["N", 0.6667, 0.8333, 0.4652], ["N", 0.5, 0.0, 0.4652], ["N", 0.6667, 0.3333, 0.4652], ["N", 0.8333, 0.6667, 0.4652], ["N", 0.8333, 0.1667, 0.4652], ["Ga", 0.0, 0.5, 0.4285], ["Ga", 0.1667, 0.8333, 0.4285], ["Ga", 0.0, 0.0, 0.4285], ["Ga", 0.1667, 0.3333, 0.4285], ["Ga", 0.3333, 0.6667, 0.4285], ["Ga", 0.3333, 0.1667, 0.4285], ["Ga", 0.5, 0.5, 0.4285], ["Ga", 0.6667, 0.8333, 0.4285], ["Ga", 0.5, 0.0, 0.4285], ["Ga", 0.6667, 0.3333, 0.4285], ["Ga", 0.8333, 0.6667, 0.4285], ["Ga", 0.8333, 0.1667, 0.4285], ["N", 0.1667, 0.6667, 0.4165], ["N", 0.3333, 1.0, 0.4165], ["N", 0.1667, 0.1667, 0.4165], ["N", 0.3333, 0.5, 0.4165], ["N", 0.5, 0.8333, 0.4165], ["N", 0.5, 0.3333, 0.4165], ["N", 0.6667, 0.6667, 0.4165], ["N", 0.8333, 1.0, 0.4165], ["N", 0.6667, 0.1667, 0.4165], ["N", 0.8333, 0.5, 0.4165], ["N", 0.0, 0.8333, 0.4165], ["N", 1.0, 0.3333, 0.4165], ["Ga", 0.1667, 0.6667, 0.3798], ["Ga", 0.3333, 1.0, 0.3798], ["Ga", 0.1667, 0.1667, 0.3798], ["Ga", 0.3333, 0.5, 0.3798], ["Ga", 0.5, 0.8333, 0.3798], ["Ga", 0.5, 0.3333, 0.3798], ["Ga", 0.6667, 0.6667, 0.3798], ["Ga", 0.8333, 1.0, 0.3798], ["Ga", 0.6667, 0.1667, 0.3798], ["Ga", 0.8333, 0.5, 0.3798], ["Ga", 0.0, 0.8333, 0.3798], ["Ga", 1.0, 0.3333, 0.3798], ["N", 0.0, 0.5, 0.3678], ["N", 0.1667, 0.8333, 0.3678], ["N", 0.0, 0.0, 0.3678], ["N", 0.1667, 0.3333, 0.3678], ["N", 0.3333, 0.6667, 0.3678], ["N", 0.3333, 0.1667, 0.3678], ["N", 0.5, 0.5, 0.3678], ["N", 0.6667, 0.8333, 0.3678], ["N", 0.5, 0.0, 0.3678], ["N", 0.6667, 0.3333, 0.3678], ["N", 0.8333, 0.6667, 0.3678], ["N", 0.8333, 0.1667, 0.3678], ["Ga", 0.0, 0.5, 0.3312], ["Ga", 0.1667, 0.8333, 0.3312], ["Ga", 0.0, 0.0, 0.3312], ["Ga", 0.1667, 0.3333, 0.3312], ["Ga", 0.3333, 0.6667, 0.3312], ["Ga", 0.3333, 0.1667, 0.3312], ["Ga", 0.5, 0.5, 0.3312], ["Ga", 0.6667, 0.8333, 0.3312], ["Ga", 0.5, 0.0, 0.3312], ["Ga", 0.6667, 0.3333, 0.3312], ["Ga", 0.8333, 0.6667, 0.3312], ["Ga", 0.8333, 0.1667, 0.3312], ["N", 0.1667, 0.6667, 0.3192], ["N", 0.3333, 1.0, 0.3192], ["N", 0.1667, 0.1667, 0.3192], ["N", 0.3333, 0.5, 0.3192], ["N", 0.5, 0.8333, 0.3192], ["N", 0.5, 0.3333, 0.3192], ["N", 0.6667, 0.6667, 0.3192], ["N", 0.8333, 1.0, 0.3192], ["N", 0.6667, 0.1667, 0.3192], ["N", 0.8333, 0.5, 0.3192], ["N", 0.0, 0.8333, 0.3192], ["N", 1.0, 0.3333, 0.3192], ["H", 0.3333, 1.0, 0.3], ["H", 0.1667, 0.1667, 0.3], ["H", 0.3333, 0.5, 0.3], ["H", 0.5, 0.8333, 0.3], ["H", 0.6667, 0.6667, 0.3], ["H", 0.6667, 0.1667, 0.3], ["H", 0.8333, 0.5, 0.3], ["H", 0.0, 0.8333, 0.3], ["H", 1.0, 0.3333, 0.3], ["Ga", 0.0054, 0.5043, 0.9986], ["Ga", 0.1656, 0.8312, 0.0022], ["Ga", 0.0017, 0.0, 0.0003], ["Ga", 0.1703, 0.3342, 0.999], ["Ga", 0.337, 0.6725, 0.0023], ["Ga", 0.3308, 0.1638, 0.9999], ["Ga", 0.4984, 0.5019, 0.9986], ["Ga", 0.6724, 0.8357, 0.0006], ["Ga", 0.5007, 0.001, 0.0012], ["Ga", 0.6656, 0.336, 0.0006], ["Ga", 0.8331, 0.6677, 0.9991], ["Ga", 0.8323, 0.1658, 0.9991], ["N", 0.1669, 0.6663, 0.0133], ["N", 0.3336, 0.9994, 0.0126], ["N", 0.1667, 0.1674, 0.012], ["N", 0.334, 0.5022, 0.0118], ["N", 0.5068, 0.837, 0.0128], ["N", 0.4955, 0.3333, 0.0116], ["N", 0.6657, 0.6653, 0.0118], ["N", 0.838, 0.0032, 0.0125], ["N", 0.6678, 0.1709, 0.0121], ["N", 0.8376, 0.5026, 0.011], ["N", 0.9979, 0.8318, 0.0125], ["N", 0.0019, 0.3347, 0.0101], ["Ga", 0.166, 0.6661, 0.0492], ["Ga", 0.3336, 0.0003, 0.0489], ["Ga", 0.1665, 0.1667, 0.0485], ["Ga", 0.3337, 0.4998, 0.0484], ["Ga", 0.5015, 0.8341, 0.049], ["Ga", 0.4989, 0.3334, 0.0483], ["Ga", 0.6663, 0.6662, 0.0483], ["Ga", 0.8342, 0.0007, 0.0486], ["Ga", 0.6672, 0.1675, 0.0485], ["Ga", 0.8347, 0.501, 0.048], ["Ga", 0.9989, 0.8329, 0.0488], ["Ga", 0.0004, 0.3336, 0.0476], ["N", 0.0, 0.5, 0.0607], ["N", 0.1667, 0.8333, 0.0607], ["N", 0.0, 0.0, 0.0607], ["N", 0.1667, 0.3333, 0.0607], ["N", 0.3333, 0.6667, 0.0607], ["N", 0.3333, 0.1667, 0.0607], ["N", 0.5, 0.5, 0.0607], ["N", 0.6667, 0.8333, 0.0607], ["N", 0.5, 0.0, 0.0607], ["N", 0.6667, 0.3333, 0.0607], ["N", 0.8333, 0.6667, 0.0607], ["N", 0.8333, 0.1667, 0.0607], ["Ga", 0.0, 0.5, 0.0974], ["Ga", 0.1667, 0.8333, 0.0974], ["Ga", 0.0, 0.0, 0.0974], ["Ga", 0.1667, 0.3333, 0.0974], ["Ga", 0.3333, 0.6667, 0.0974], ["Ga", 0.3333, 0.1667, 0.0974], ["Ga", 0.5, 0.5, 0.0974], ["Ga", 0.6667, 0.8333, 0.0974], ["Ga", 0.5, 0.0, 0.0974], ["Ga", 0.6667, 0.3333, 0.0974], ["Ga", 0.8333, 0.6667, 0.0974], ["Ga", 0.8333, 0.1667, 0.0974], ["N", 0.1667, 0.6667, 0.1094], ["N", 0.3333, 1.0, 0.1094], ["N", 0.1667, 0.1667, 0.1094], ["N", 0.3333, 0.5, 0.1094], ["N", 0.5, 0.8333, 0.1094], ["N", 0.5, 0.3333, 0.1094], ["N", 0.6667, 0.6667, 0.1094], ["N", 0.8333, 1.0, 0.1094], ["N", 0.6667, 0.1667, 0.1094], ["N", 0.8333, 0.5, 0.1094], ["N", 0.0, 0.8333, 0.1094], ["N", 1.0, 0.3333, 0.1094], ["Ga", 0.1667, 0.6667, 0.146], ["Ga", 0.3333, 1.0, 0.146], ["Ga", 0.1667, 0.1667, 0.146], ["Ga", 0.3333, 0.5, 0.146], ["Ga", 0.5, 0.8333, 0.146], ["Ga", 0.5, 0.3333, 0.146], ["Ga", 0.6667, 0.6667, 0.146], ["Ga", 0.8333, 1.0, 0.146], ["Ga", 0.6667, 0.1667, 0.146], ["Ga", 0.8333, 0.5, 0.146], ["Ga", 0.0, 0.8333, 0.146], ["Ga", 1.0, 0.3333, 0.146], ["N", 0.0, 0.5, 0.158], ["N", 0.1667, 0.8333, 0.158], ["N", 0.0, 0.0, 0.158], ["N", 0.1667, 0.3333, 0.158], ["N", 0.3333, 0.6667, 0.158], ["N", 0.3333, 0.1667, 0.158], ["N", 0.5, 0.5, 0.158], ["N", 0.6667, 0.8333, 0.158], ["N", 0.5, 0.0, 0.158], ["N", 0.6667, 0.3333, 0.158], ["N", 0.8333, 0.6667, 0.158], ["N", 0.8333, 0.1667, 0.158], ["Ga", 0.0, 0.5, 0.1947], ["Ga", 0.1667, 0.8333, 0.1947], ["Ga", 0.0, 0.0, 0.1947], ["Ga", 0.1667, 0.3333, 0.1947], ["Ga", 0.3333, 0.6667, 0.1947], ["Ga", 0.3333, 0.1667, 0.1947], ["Ga", 0.5, 0.5, 0.1947], ["Ga", 0.6667, 0.8333, 0.1947], ["Ga", 0.5, 0.0, 0.1947], ["Ga", 0.6667, 0.3333, 0.1947], ["Ga", 0.8333, 0.6667, 0.1947], ["Ga", 0.8333, 0.1667, 0.1947], ["N", 0.1667, 0.6667, 0.2067], ["N", 0.3333, 1.0, 0.2067], ["N", 0.1667, 0.1667, 0.2067], ["N", 0.3333, 0.5, 0.2067], ["N", 0.5, 0.8333, 0.2067], ["N", 0.5, 0.3333, 0.2067], ["N", 0.6667, 0.6667, 0.2067], ["N", 0.8333, 1.0, 0.2067], ["N", 0.6667, 0.1667, 0.2067], ["N", 0.8333, 0.5, 0.2067], ["N", 0.0, 0.8333, 0.2067], ["N", 1.0, 0.3333, 0.2067], ["H", 0.3333, 1.0, 0.2258], ["H", 0.1667, 0.1667, 0.2258], ["H", 0.3333, 0.5, 0.2258], ["H", 0.5, 0.8333, 0.2258], ["H", 0.6667, 0.6667, 0.2258], ["H", 0.6667, 0.1667, 0.2258], ["H", 0.8333, 0.5, 0.2258], ["H", 0.0, 0.8333, 0.2258], ["H", 1.0, 0.3333, 0.2258], ["O", 0.8345, 0.1612, 0.7988], ["Nb", 0.1778, 0.9683, 0.9462], ["O", 0.5084, 0.994, 0.967], ["O", 0.4551, 0.6155, 0.6014], ["Nb", 0.6658, 0.5008, 0.9441], ["O", 0.6588, 0.1043, 0.9196], ["O", 0.297, 0.1184, 0.9661], ["Nb", 0.6459, 0.995, 0.9475], ["O", 0.9752, 0.9626, 0.5606], ["O", 0.9894, 0.5041, 0.56], ["O", 0.5721, 0.3664, 0.8712], ["O", 0.3596, 0.6699, 0.5604], ["Nb", 0.7769, 0.2912, 0.795], ["O", 0.1523, 0.8172, 0.9676], ["O", 0.2628, 0.853, 0.9284], ["O", 0.0885, 0.2598, 0.8232], ["O", 0.9362, 0.1367, 0.6985], ["Nb", 0.7932, 0.1323, 0.8935], ["O", 0.7862, 0.6131, 0.8356], ["O", 0.7354, 0.8812, 0.6036], ["O", 0.7679, 0.8026, 0.8778], ["O", 0.0106, 0.9751, 0.9658], ["Nb", 0.9857, 0.3427, 0.5814], ["Zr", 0.3893, 0.254, 0.8926], ["O", 0.1918, 0.6321, 0.7473], ["O", 0.8935, 0.3531, 0.7119], ["O", 0.6135, 0.9479, 0.655], ["Nb", 0.2547, 0.8983, 0.8927], ["O", 0.8593, 0.211, 0.5593], ["O", 0.0978, 0.8442, 0.8747], ["O", 0.8718, 0.6888, 0.5583], ["Nb", 0.1989, 0.6615, 0.9452], ["O", 0.3272, 0.0232, 0.599], ["O", 0.4049, 0.0759, 0.8769], ["O", 0.3346, 0.3047, 0.602], ["O", 0.6926, 0.9959, 0.7461], ["Zr", 0.7111, 0.0336, 0.622], ["O", 0.6338, 0.9314, 0.8798], ["O", 0.2503, 0.295, 0.9131], ["O", 0.1323, 0.1801, 0.6396], ["O", 0.8587, 0.1288, 0.6511], ["Nb", 0.9197, 0.4948, 0.8984], ["O", 0.0049, 0.8679, 0.9255], ["O", 0.2053, 0.4128, 0.7751], ["O", 0.0927, 0.6259, 0.9089], ["O", 0.9467, 0.1363, 0.8743], ["O", 0.2526, 0.1453, 0.5591], ["Nb", 0.5212, 0.9981, 0.862], ["Nb", 0.272, 0.5349, 0.7476], ["O", 0.6495, 0.1644, 0.6059], ["Nb", 0.3278, 0.4333, 0.5853], ["O", 0.4674, 0.5976, 0.891], ["Nb", 0.0753, 0.1482, 0.8505], ["Nb", 0.3271, 0.4216, 0.9385], ["O", 0.2718, 0.0652, 0.9142], ["O", 0.8914, 0.4308, 0.863], ["O", 0.8068, 0.6706, 0.9645], ["O", 0.5052, 0.8985, 0.6045], ["Nb", 0.739, 0.0178, 0.6819], ["O", 0.7074, 0.8621, 0.9663], ["Nb", 0.1688, 0.9924, 0.5794], ["Nb", 0.4998, 0.0638, 0.5846], ["O", 0.5265, 0.9454, 0.5597], ["Nb", 0.653, 0.8141, 0.7355], ["O", 0.8008, 0.1364, 0.9657], ["Nb", 0.778, 0.1894, 0.737], ["Nb", 0.7351, 0.4443, 0.8519], ["O", 0.1462, 0.4053, 0.6072], ["Nb", 0.8369, 0.5254, 0.5805], ["O", 0.8168, 0.982, 0.922], ["O", 0.8423, 0.5987, 0.8816], ["O", 0.8994, 0.4303, 0.6018], ["O", 0.2079, 0.3357, 0.9651], ["O", 0.9462, 0.2417, 0.7509], ["O", 0.52, 0.9864, 0.83], ["O", 0.9112, 0.1874, 0.6062], ["O", 0.6895, 0.3268, 0.8225], ["O", 0.9085, 0.3161, 0.9052], ["O", 0.4503, 0.4633, 0.5587], ["Nb", 0.0343, 0.3291, 0.6997], ["O", 0.0599, 0.1079, 0.7793], ["O", 0.5019, 0.1554, 0.5554], ["O", 0.7015, 0.6904, 0.9247], ["O", 0.7704, 0.7765, 0.7484], ["O", 0.003, 0.9676, 0.8407], ["O", 0.4966, 0.5088, 0.9635], ["O", 0.539, 0.8217, 0.927], ["O", 0.6542, 0.3741, 0.9674], ["O", 0.2021, 0.4175, 0.7179], ["O", 0.1686, 0.8572, 0.5598], ["Nb", 0.8471, 0.8572, 0.9417], ["O", 0.7839, 0.6369, 0.6008], ["O", 0.6973, 0.2522, 0.76], ["O", 0.6708, 0.7934, 0.5599], ["O", 0.3543, 0.8286, 0.8762], ["O", 0.2639, 0.5458, 0.9301], ["O", 0.6971, 0.8544, 0.6998], ["O", 0.3341, 0.706, 0.9688], ["O", 0.4998, 0.3954, 0.9231], ["O", 0.6972, 0.4013, 0.5616], ["O", 0.151, 0.3588, 0.561], ["Nb", 0.5151, 0.7723, 0.5811], ["O", 0.6973, 0.176, 0.8698], ["Zr", 0.8973, 0.774, 0.8597], ["Nb", 0.6059, 0.7588, 0.8996], ["Nb", 0.0372, 0.2433, 0.7875], ["O", 0.4704, 0.6642, 0.7436], ["O", 0.9406, 0.4359, 0.7917], ["O", 0.25, 0.2159, 0.8647], ["O", 0.0776, 0.3848, 0.666], ["Nb", 0.8424, 0.8163, 0.585], ["O", 0.6767, 0.107, 0.702], ["Nb", 0.0481, 0.2715, 0.6359], ["O", 0.0462, 0.537, 0.9641], ["O", 0.0102, 0.9017, 0.6031], ["O", 0.7896, 0.4722, 0.9241]]}, "definitions": "The barrier for holes is the channel's valence edge less the insulator's, and that for electrons is the insulator's conduction edge less the channel's. By our own rule, the glass's valence edge passes over one filled level for every 20 anions, which in oxides usually puts it 0.2 to 0.7 eV under the highest, and with nitrogen can put it further. Its conduction edge passes over up to as many empty levels that are spread over fewer than ten atoms.", "run_times": ["r²SCAN and HSE06 on the channel's crystal (4 atoms): 11 s on 16 vCPUs (Intel Xeon).", "melt, quench and vibrations of the glass with PET-MAD, 6 runs (100 atoms): 1,898 to 2,114 s each on 4 vCPUs (AMD EPYC).", "r²SCAN relaxation of the glass in the DFT code, 6 runs (100 atoms): 199 to 458 s each on 16 vCPUs (AMD EPYC).", "levels of the glass in the DFT code, once with HSE06 and twice with dielectric-dependent PBE0, 6 runs (100 atoms): 321 to 491 s each on 16 vCPUs (AMD EPYC, Intel Xeon).", "melt and quench of the insulator on the channel with PET-MAD, 10 runs (284 atoms): 733 to 1,708 s each on 16 vCPUs (AMD EPYC, Intel Xeon).", "r²SCAN relaxation of the stack in the DFT code, 10 runs (374 atoms): 460 to 1,990 s each on 16 vCPUs (Intel Xeon)."]}